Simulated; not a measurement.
{"material": "amorphous SiO₂/largely crystalline HfO₂ with an oxide layer of 75% Po and 25% Ga", "family": "dipole layers between amorphous silica and largely crystalline hafnia", "design": {"dopant": "Po", "codopant": "Ga", "share": 25}, "added_cations_1e14_per_cm2": {"Ga": 1.81, "Po": 5.44}, "method": "Learned potentials made this structure. NEP89 quenched the two films, and PET-MAD relaxed them, and then, with every mass set to 25 u, melted the middle of the stack at 5000 K, held it at 3200 K for 4.5 ps, cooled it to 1400 K in 9 ps and then to 100 K, and relaxed it. r²SCAN at 500 eV (PAW, Γ point, dipole correction) then relaxed it for up to 12 steps, towards 0.12 eV/Å. Atoms tagged 0 stayed where the potentials put them, and those tagged 2 moved as one body. The undoped stacks' and crystalline oxides' values were calculated beforehand in the DFT code, with the same PAW files. A threshold shift is the vacuum step of a blank, which is the same stack with a layer of HfO₂, less this stack's.", "check_against_measurements": "This method missed its check: for six elements, differences between mean shifts were 0.32 V off, where 0.25 was allowed and predicting no change gives 0.44. That supports a large change's direction, and not its size. The other quantities are unchecked. No measured shift was compared for Ga. No measured shift was compared for Po.", "limits": "There is no silicon channel, gate metal or fixed charge, and the layer was put at the interface by hand. The potentials have no explicit long-range electrostatics. PET-MAD's energies favour large dipoles more than r²SCAN's do, so it probably exaggerates differences between layers. The slab's free faces can set its gap. The melt's height is fixed by an assumed volume for each oxide, which the added thickness mostly repeats.", "note": "This is one small glass. Its step scatters from glass to glass by 0.6 to 1.2 V, depending on the layer, so only the mean of many is a prediction. A state's shares are as the DFT code divides it among the atoms, and another division would give other shares.", "zero_of_the_shifts": "The blank only adds HfO₂ to HfO₂, which should shift nothing, yet its vacuum step lies 0.26 ± 0.05 V from that of the stack with no layer, for an unknown cause. So the zero of these shifts is unsure by about that much, and those from the blank were mostly more negative than the measured ones.", "threshold_shift_of_all_cells_V": {"mean": -0.705, "standard_error": 0.066, "cells": 123, "mean_from_the_stack_with_no_layer": -0.446}, "r2SCAN": {"vacuum_step_hafnia_less_silica_eV": -2.039, "slab_gap_eV": 2.982, "highest_filled_state_shares": {"Si": 0.05, "O": 0.95, "Hf": 0.0, "Ga": 0.0, "Po": 0.0}, "lowest_empty_state_shares": {"Si": 0.01, "O": 0.48, "Hf": 0.03, "Ga": 0.01, "Po": 0.48}, "threshold_shift_V": 0.122, "largest_force_left_eV_per_angstrom": 0.281, "dopants": {"Ga": {"effective_coordination_number": 3.94, "oxygen_bond_angstrom": 1.852, "share_of_its_oxygens_on_Si": 0.38, "share_of_its_oxygens_on_Hf": 0.5}, "Po": {"effective_coordination_number": 3.78, "oxygen_bond_angstrom": 2.096, "share_of_its_oxygens_on_Si": 0.35, "share_of_its_oxygens_on_Hf": 0.45}}, "Si_O_Si_bridges": 42, "oxygens_on_one_Si": 13, "O_O_bonds": 0}, "structure_from_the_learned_potentials": {"cell_angstrom": [10.5, 10.5, 29.0], "elements": "Si Si O O Si O Si O O O O O Si O O O Si O O O O Si O O Si O O O O O Si O O O O O O Si O O Si O O O Si O O O O O O Si O Si O O O Si O Si Si O Si Si Si Si Si O Si O Si O O O O Hf O Hf O O Hf O O Hf Hf Hf O Hf Hf O Hf O O O O O O O O Hf Hf O O O Hf Hf O Hf O O O O O Hf O O Hf Hf O O O Hf O O O O O Hf O O O Hf Hf O O O O Hf Hf Hf O O O O O O Ga Po Po O Po Po Po O O O O O O O Ga O O O Po O O", "tags": "11101100101010010100111100111001100011101110011100100000011110100000011022212222111112112111122221212221221222112112221111211121112221221121212111111111111111111111111", "positions_angstrom": [[8.807, 8.821, 14.207], [6.177, 6.641, 12.167], [9.615, 7.759, 9.698], [8.092, 8.083, 7.542], [0.276, 3.032, 8.848], [9.576, 10.217, 10.418], [3.524, 4.917, 7.568], [3.116, 3.634, 6.623], [1.467, 9.254, 9.448], [4.098, 6.416, 5.076], [1.734, 3.729, 11.875], [0.769, 2.7, 5.647], [10.147, 1.9, 15.507], [2.774, 8.664, 6.046], [2.64, 6.227, 7.209], [8.071, 1.319, 8.898], [5.498, 5.743, 5.708], [0.658, 4.46, 9.55], [1.29, 6.825, 5.12], [4.812, 10.078, 5.64], [7.714, 8.819, 15.372], [1.239, 5.041, 10.96], [4.621, 6.536, 11.636], [3.686, 7.688, 9.284], [6.309, 0.128, 5.834], [5.06, 5.32, 7.214], [2.39, 6.159, 10.878], [6.464, 8.215, 12.354], [3.473, 4.836, 9.177], [6.863, 2.955, 7.277], [2.055, 2.389, 6.603], [7.832, 1.667, 11.346], [9.102, 7.452, 13.341], [10.346, 6.828, 7.461], [1.585, 2.335, 8.161], [8.13, 5.674, 8.555], [0.485, 8.447, 11.732], [8.962, 1.182, 10.196], [5.844, 3.273, 12.062], [6.619, 6.899, 5.652], [0.091, 8.955, 10.233], [10.218, 2.177, 10.098], [5.584, 5.978, 9.509], [3.594, 10.123, 8.075], [2.75, 7.057, 5.815], [7.333, 3.85, 9.961], [5.694, 1.949, 9.647], [6.191, 5.817, 13.574], [6.418, 1.572, 5.075], [9.166, 7.465, 5.22], [1.272, 7.117, 13.681], [3.431, 10.082, 6.468], [10.021, 4.987, 5.71], [7.791, 7.989, 5.935], [2.642, 0.963, 6.105], [6.151, 4.342, 5.101], [6.517, 0.387, 7.419], [0.026, 7.154, 12.615], [8.302, 10.017, 13.169], [3.169, 9.233, 9.463], [6.616, 2.702, 10.803], [9.66, 3.036, 7.63], [7.045, 5.429, 9.762], [9.029, 7.041, 8.381], [10.364, 6.546, 5.85], [6.956, 3.012, 5.644], [6.589, 1.735, 8.304], [8.534, 3.008, 5.248], [9.867, 3.431, 6.055], [7.379, 6.074, 11.235], [3.963, 6.245, 10.045], [7.341, 9.453, 5.382], [5.911, 7.323, 23.919], [8.304, 9.072, 21.912], [3.104, 0.322, 23.867], [5.126, 7.315, 18.306], [5.582, 2.073, 22.108], [9.72, 0.319, 22.397], [5.911, 0.323, 23.919], [3.054, 9.074, 21.91], [0.332, 3.749, 18.592], [10.362, 3.485, 16.149], [1.177, 5.447, 18.248], [2.86, 2.023, 19.779], [6.091, 3.546, 14.03], [7.055, 9.072, 23.497], [1.123, 9.092, 17.811], [8.286, 2.021, 19.855], [4.469, 7.323, 22.392], [6.988, 3.528, 19.665], [2.636, 8.961, 19.807], [6.346, 5.896, 19.196], [10.058, 6.683, 15.883], [5.582, 5.572, 22.107], [3.053, 2.074, 21.91], [0.662, 0.319, 23.923], [3.053, 5.576, 21.91], [2.482, 9.648, 14.496], [8.352, 3.824, 23.871], [8.181, 5.486, 19.799], [1.807, 5.57, 23.497], [5.911, 3.824, 23.921], [0.332, 9.071, 22.109], [8.64, 1.356, 15.541], [7.056, 5.572, 23.498], [1.807, 2.07, 23.497], [1.693, 3.779, 20.156], [7.056, 2.072, 23.498], [0.661, 3.821, 23.925], [3.102, 3.822, 23.866], [3.688, 7.215, 14.602], [5.763, 6.648, 16.572], [8.303, 2.074, 21.913], [5.351, 0.062, 18.607], [10.242, 9.267, 14.876], [3.103, 7.323, 23.868], [9.719, 7.32, 22.398], [4.47, 3.824, 22.393], [4.158, 0.261, 20.305], [6.491, 8.712, 18.886], [4.418, 1.945, 18.374], [2.481, 5.691, 19.791], [0.331, 5.571, 22.111], [0.246, 2.221, 13.977], [1.524, 7.402, 20.125], [8.958, 7.333, 20.08], [0.331, 2.071, 22.112], [9.085, 5.023, 16.084], [4.248, 3.831, 20.176], [1.678, 0.274, 19.79], [0.663, 7.32, 23.922], [1.808, 9.069, 23.496], [9.719, 3.82, 22.398], [9.497, 3.864, 20.286], [8.352, 7.323, 23.872], [8.352, 0.321, 23.87], [8.918, 9.898, 17.863], [8.26, 9.214, 19.667], [4.471, 0.324, 22.394], [0.315, 0.446, 18.216], [5.582, 9.073, 22.107], [9.533, 0.281, 20.267], [8.303, 5.575, 21.912], [6.976, 0.532, 19.704], [4.118, 7.364, 20.224], [1.586, 2.204, 18.214], [7.852, 10.38, 16.356], [6.398, 10.228, 12.461], [4.104, 0.571, 15.052], [3.957, 9.057, 18.169], [1.078, 8.111, 15.908], [5.328, 4.029, 18.454], [3.083, 8.276, 12.982], [9.47, 2.087, 18.3], [5.82, 1.492, 14.165], [7.616, 4.16, 15.117], [6.088, 0.277, 16.759], [0.01, 5.745, 11.814], [0.627, 0.902, 16.277], [8.908, 4.954, 18.006], [5.028, 6.107, 15.041], [3.159, 1.896, 13.68], [3.723, 9.756, 10.89], [4.86, 9.636, 13.773], [1.9, 3.436, 13.869], [3.845, 5.626, 18.25], [4.538, 4.267, 14.967]]}, "structure_after_r2SCAN": {"cell_angstrom": [10.5, 10.5, 29.0], "elements": "Si Si O O Si O Si O O O O O Si O O O Si O O O O Si O O Si O O O O O Si O O O O O O Si O O Si O O O Si O O O O O O Si O Si O O O Si O Si Si O Si Si Si Si Si O Si O Si O O O O Hf O Hf O O Hf O O Hf Hf Hf O Hf Hf O Hf O O O O O O O O Hf Hf O O O Hf Hf O Hf O O O O O Hf O O Hf Hf O O O Hf O O O O O Hf O O O Hf Hf O O O O Hf Hf Hf O O O O O O Ga Po Po O Po Po Po O O O O O O O Ga O O O Po O O", "tags": "11101100101010010100111100111001100011101110011100100000011110100000011022212222111112112111122221212221221222112112221111211121112221221121212111111111111111111111111", "positions_angstrom": [[8.428, 8.802, 14.015], [6.028, 6.495, 12.14], [9.625, 7.805, 9.674], [8.092, 8.083, 7.542], [0.261, 3.01, 8.839], [9.552, 10.249, 10.462], [3.524, 4.917, 7.568], [3.116, 3.634, 6.623], [1.503, 9.359, 9.596], [4.098, 6.416, 5.076], [1.523, 3.744, 11.922], [0.769, 2.7, 5.647], [9.714, 1.79, 15.45], [2.774, 8.664, 6.046], [2.64, 6.227, 7.209], [8.064, 1.323, 8.908], [5.498, 5.743, 5.708], [0.624, 4.452, 9.505], [1.29, 6.825, 5.12], [4.812, 10.078, 5.64], [7.341, 8.716, 15.196], [1.094, 5.039, 10.942], [4.474, 6.298, 11.635], [3.584, 7.696, 9.339], [6.309, 0.128, 5.834], [5.06, 5.32, 7.214], [2.245, 6.152, 10.859], [6.204, 8.097, 12.243], [3.477, 4.829, 9.181], [6.863, 2.955, 7.277], [2.055, 2.389, 6.603], [7.762, 1.715, 11.34], [8.825, 7.434, 13.172], [10.346, 6.828, 7.461], [1.585, 2.335, 8.161], [8.13, 5.674, 8.555], [0.39, 8.427, 11.763], [8.916, 1.21, 10.237], [5.7, 3.239, 11.985], [6.619, 6.899, 5.652], [0.07, 9.004, 10.262], [10.188, 2.188, 10.108], [5.556, 6.136, 9.471], [3.594, 10.123, 8.075], [2.75, 7.057, 5.815], [7.15, 3.848, 9.851], [5.646, 1.865, 9.625], [6.027, 5.716, 13.575], [6.418, 1.572, 5.075], [9.166, 7.465, 5.22], [0.966, 6.98, 13.666], [3.431, 10.082, 6.468], [10.021, 4.987, 5.71], [7.791, 7.989, 5.935], [2.642, 0.963, 6.105], [6.151, 4.342, 5.101], [6.517, 0.387, 7.419], [-0.227, 7.116, 12.534], [7.888, 9.959, 12.989], [3.201, 9.273, 9.481], [6.535, 2.69, 10.758], [9.66, 3.036, 7.63], [6.971, 5.45, 9.712], [9.029, 7.041, 8.381], [10.364, 6.546, 5.85], [6.956, 3.012, 5.644], [6.589, 1.735, 8.304], [8.534, 3.008, 5.248], [9.867, 3.431, 6.055], [7.275, 5.94, 11.261], [3.892, 6.234, 10.036], [7.341, 9.453, 5.382], [5.331, 7.149, 23.84], [7.723, 8.898, 21.833], [2.523, 0.148, 23.788], [4.598, 7.132, 18.243], [5.002, 1.899, 22.029], [9.14, 0.145, 22.318], [5.33, 0.15, 23.84], [2.473, 8.9, 21.831], [-0.201, 3.573, 18.54], [9.95, 3.341, 16.16], [0.639, 5.265, 18.15], [2.34, 1.853, 19.702], [5.876, 3.349, 13.954], [6.474, 8.898, 23.418], [0.607, 8.941, 17.778], [7.741, 1.856, 19.779], [3.889, 7.149, 22.313], [6.442, 3.341, 19.522], [2.08, 8.793, 19.704], [5.776, 5.717, 19.178], [9.65, 6.612, 15.796], [5.002, 5.398, 22.028], [2.473, 1.9, 21.831], [0.081, 0.146, 23.844], [2.473, 5.402, 21.831], [2.222, 9.393, 14.474], [7.771, 3.65, 23.792], [7.62, 5.317, 19.728], [1.226, 5.396, 23.418], [5.33, 3.65, 23.842], [-0.249, 8.898, 22.03], [8.2, 1.237, 15.45], [6.476, 5.398, 23.418], [1.226, 1.897, 23.418], [1.146, 3.614, 20.095], [6.475, 1.898, 23.419], [0.081, 3.647, 23.846], [2.521, 3.649, 23.786], [3.383, 6.912, 14.55], [5.375, 6.405, 16.579], [7.722, 1.9, 21.834], [4.821, -0.114, 18.513], [9.867, 9.212, 14.74], [2.522, 7.149, 23.789], [9.138, 7.146, 22.318], [3.89, 3.65, 22.314], [3.628, 0.084, 20.199], [5.95, 8.543, 18.81], [3.894, 1.771, 18.256], [1.939, 5.523, 19.701], [-0.25, 5.397, 22.032], [-0.157, 2.177, 13.94], [0.977, 7.231, 20.019], [8.407, 7.162, 20.008], [-0.25, 1.897, 22.033], [8.731, 4.922, 16.059], [3.698, 3.655, 20.083], [1.136, 0.115, 19.748], [0.082, 7.147, 23.843], [1.227, 8.896, 23.417], [9.138, 3.646, 22.319], [8.927, 3.688, 20.213], [7.772, 7.149, 23.793], [7.772, 0.147, 23.791], [8.399, 9.725, 17.774], [7.724, 9.043, 19.574], [3.89, 0.15, 22.315], [-0.207, 0.289, 18.159], [5.001, 8.9, 22.028], [8.981, 0.112, 20.181], [7.722, 5.401, 21.833], [6.441, 0.361, 19.598], [3.56, 7.197, 20.129], [1.068, 2.033, 18.166], [7.4, 10.24, 16.229], [5.949, 10.076, 12.201], [3.831, 0.398, 14.945], [3.429, 8.878, 18.052], [0.606, 8.042, 15.835], [4.775, 3.866, 18.366], [2.788, 8.008, 13.025], [8.938, 1.921, 18.228], [5.453, 1.351, 14.019], [7.373, 3.998, 15.042], [5.601, 0.097, 16.635], [-0.202, 5.74, 11.687], [0.159, 0.754, 16.225], [8.385, 4.826, 17.95], [4.8, 5.887, 14.974], [2.712, 1.685, 13.639], [3.923, 9.776, 10.855], [4.58, 9.476, 13.675], [1.554, 3.276, 13.86], [3.301, 5.46, 18.152], [4.318, 4.047, 14.886]]}, "run_times": ["melt and quench of 2 cells with the learned potential PET-MAD, 64 runs (167 atoms): 2,151 to 11,276 s each on 4 vCPUs (AMD EPYC, Intel Xeon).", "r²SCAN relaxation, 127 runs (167 atoms): 520 to 3,984 s each on 16 vCPUs (AMD EPYC, Intel Xeon).", "HSE06 single point, 4 runs (167 atoms): 663 to 1,108 s each on 16 vCPUs (AMD EPYC, Intel Xeon)."]}